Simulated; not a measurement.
{"formula": "Zr2Cu3Zn", "space_group": "P6_3/mmc", "property": "relaxed structure and formation energy", "method": {"name": "r²SCAN", "program": "dft", "known_error": "On alloys and other crystals with few anions or none in our tests, it missed measured formation enthalpies by 0.05 eV per atom and volumes by 1.5% on average. Its competing phases and elements may have used any of our builds. Put on one zero, their energies agreed within 0.13 meV per atom in nine of ten, but about one magnetic run in fifty ended in another state."}, "notes": ["A learned potential took the relaxation's first steps, and DFT finished it. No distortion of lower symmetry was looked for, except any that an order of spins or orbitals brings, so the crystal may be unstable against one.", "The hull is built from a list of measured and predicted phases of these elements, in the same method. Most of those were relaxed by a learned potential and then loosely by DFT, which in a few left the potential's cell as it was.", "In our tests the cohesive energies of 22 transition metals missed by 0.4 eV per atom on average, and a compound carries its elements' errors in proportion.", "The states at the Fermi level are averaged over about 0.1 eV.", "The formation energy is relative to ω-Zr (lower in r²SCAN than its usual form), fcc Cu and hcp Zn.", "Our list of phases has no other structure of this formula, so none was compared.", "r²SCAN can give a metal moments that are too large, or that the real one lacks, and can choose the wrong order."], "values": {"formation_energy_eV_per_atom": -0.179, "energy_above_hull_meV_per_atom": 55, "cohesive_energy_eV_per_atom": 4.27, "band_gap_eV": 0.0, "states_at_fermi_level_per_eV_per_atom": 0.81, "unenhanced_sommerfeld_coefficient_mJ_per_K2_per_mol_of_atoms": 1.9, "density_g_per_cm3": 7.87, "volume_Å3_per_atom": 15.42, "magnetic_order": "ferromagnetic", "kind_of_order_is_decided_in_this_method": true, "net_moment_μB_per_formula_unit": 2.05, "dimensions_of_bonding": 3, "is_polar": false, "nearest_neighbours_Å": {"Cu–Cu": 2.53, "Cu–Zn": 2.53, "Zr–Cu": 2.89}, "neighbours": {"Zr": "9 Cu (3 at 2.89 and 6 at 3.01 Å), 3 Zn at 2.99 Å and 4 Zr (3 at 3.10 and 1 at 3.16 Å)", "Cu": "4 Cu (2 at 2.53 and 2 at 2.60 Å), 2 Zn at 2.53 Å and 6 Zr (2 at 2.89 and 4 at 3.01 Å) [icosahedron]", "Zn": "6 Cu at 2.53 Å and 6 Zr at 2.99 Å [icosahedron]"}, "lowest_mixture_of_other_formulas": [{"formula": "Zr3Cu2Zn4", "space_group": "P-6", "share_of_atoms": 0.375, "formation_energy_eV_per_atom": -0.321, "structure_is_from": "our own calculations"}, {"formula": "Zr3Cu8", "space_group": "Pnma", "share_of_atoms": 0.353, "formation_energy_eV_per_atom": -0.181, "structure_is_from": "the Materials Project"}, {"formula": "Zr7Cu10", "space_group": "Cmce", "share_of_atoms": 0.272, "formation_energy_eV_per_atom": -0.183, "structure_is_from": "the Materials Project"}], "energy_above_that_mixture_meV_per_atom": 55}, "structure": {"cell": {"a": 5.122, "c": 8.145}, "sites": [["Zr", "4f", "1/3", "2/3", 0.0562], ["Cu", "6h", 0.831, 0.662, 0.25], ["Zn", "2a", 0, 0, 0]], "relaxed_in": "r²SCAN", "before_relaxation": {"source": "a calculated one from the Alexandria database", "space_group": "P6_3/mmc", "cell": {"a": 5.174, "c": 8.164}, "sites": [["Zr", "4f", "1/3", "2/3", 0.0423], ["Cu", "6h", 0.8304, 0.6608, 0.25], ["Zn", "2a", 0, 0, 0]]}}, "run_times": {"relaxation_and_ground_state": ["The learned potential PET-MAD, first guess at the structure, which DFT may not use (12 atoms): 11 s on 4 vCPUs (Intel Xeon).", "r²SCAN single point, 7 runs (12 atoms): from 10 s (245 k-points, light settings) to 28 s (245 k-points, spin-polarised, light settings) on 4 vCPUs (AMD EPYC), summing to 2.1 min.", "r²SCAN single point, 8 runs (spin-polarised): from 11 s (12 atoms, 600 k-points) to 58 s (24 atoms, 120 k-points, light settings) on 16 vCPUs, summing to 4.2 min.", "r²SCAN relaxation, 3 runs (12 atoms, 320 k-points, spin-polarised): from 15 s to 55 s (both of those: 6 steps) on 16 vCPUs, summing to 86 s.", "r²SCAN single point (12 atoms, 245 k-points, spin-polarised, light settings): 1.7 min on 4 vCPUs (AMD EPYC).", "r²SCAN single point (24 atoms, 120 k-points, spin-polarised, light settings): 7.4 min on 16 vCPUs (Intel Xeon).", "r²SCAN single point with band energies (12 atoms, 600 k-points, bands at 125 k-points, spin-polarised): 23 s on 16 vCPUs (AMD EPYC).", "Together these used 3.9 vCPU-hours."]}}